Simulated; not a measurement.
{"formula": "Rb3Cu2Br7", "space_group": "Ccce", "property": "a calculation that gave no result", "of": {"calculation": "a fit to the energies of spin orders", "settings": {"transition": "Néel"}}, "method": {"name": "a fit to the energies of spin orders, for the crystal as relaxed in r²SCAN+U+rVV10 (U = 3 eV on Cu)", "program": "The DFT code for the ground state"}, "notes": ["The remaining notes are on the crystal's structure and ground state.", "In our tests on five chlorides and bromides, the gap in r²SCAN with a U was up to 1.5 eV too narrow.", "r²SCAN+U+rVV10 can choose the wrong magnetic order, or give one to a crystal that really has none."], "structure": {"origin_choice": 2, "cell": {"a": 7.471, "b": 26.244, "c": 7.471}, "sites": [["Rb", "4a", 0, 0.25, 0.25], ["Rb", "8f", 0, 0.0713, 0.25], ["Cu", "8f", 0, 0.6528, 0.25], ["Br", "4b", 0, 0.25, 0.75], ["Br", "8f", 0, 0.558, 0.25], ["Br", "16i", 0.2256, 0.1573, 0.5244]], "relaxed_in": "r²SCAN+U+rVV10 (U = 3 eV on Cu)", "starting_structure": "a guess, made by putting other elements into another crystal's structure, and relaxing or resizing it with learned potentials"}, "ground_state": {"method": "r²SCAN+U+rVV10", "program": "dft", "energy_above_hull_meV_per_atom": 0, "magnetic_order": "antiferromagnetic"}, "notes_on_the_results": {"notes": ["The calculation in r²SCAN+U+rVV10 (U = 3 eV on Cu) gave no ordering temperature. The couplings were to be fitted to the energies of collinear orders. 14 runs were made, in cells of up to 48 atoms, of which 4 are left out, for moments that changed their sizes or directions. The k-meshes have 16 to 32 points. That leaves too few to fix the couplings, so there are no values. Spins that turn over or change size with their order don't follow a Heisenberg model."]}, "run_times": {"this_calculation": ["r²SCAN+U+rVV10 single point, 18 runs (spin-polarised): from 10 s (24 atoms, 32 k-points) to 3.4 min (48 atoms, 16 k-points) on 16 vCPUs, summing to 20 min."]}}